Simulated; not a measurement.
{"formula": "ScZr2FeCu2Al3", "space_group": "Amm2", "property": "magnetic ground state among collinear orders", "method": {"name": "r²SCAN", "program": "dft", "known_error": "On metals of V to Ni other than oxides and halides in our tests, it told rightly whether a magnet has a net moment or is an antiferromagnet in 82 of 96, made strong magnets' net moments 14% too large on average, and gave moments to 13 of 22 that have no magnetic order. Its competing phases and elements may have used any of our builds. Put on one zero, their energies agreed within 0.13 meV per atom in nine of ten, but about one magnetic run in fifty ended in another state."}, "notes": ["The moments are spins alone, and a site's is that within a sphere whose radius is about 0.4 of its atom's shortest bond.", "r²SCAN puts the magnetic metals Cr, Fe and Co too low in energy beside many of their compounds, so one that has been made can seem unstable, most of all where that element is among its competing phases.", "Plain r²SCAN's moments in the antiferromagnetic metals that we tested were about right where the measured ones are large, but 1 to 2 μB too high where those are about 2 μB or less. Plain r²SCAN also gives moments, small or large, to many metals that have no magnetic order."], "caution": "Some of these results are doubtful; see the notes after them.", "values": {"magnetic_order": "antiferromagnetic", "kind_of_order_is_decided_in_this_method": true, "net_moment_μB_per_formula_unit": 0.0, "site_moments_μB": {"Zr": [0.18, -0.18], "Fe": [2.07, -2.07]}, "list_of_orders": [{"order": "the ground state's order (spins opposed in all of the Fe–Fe pairs at 4.09 Å and all at 6.43 Å)", "energy_meV_per_magnetic_atom": -75}, {"order": "spins opposed in all of the Fe–Fe pairs at 4.09 Å and half at 6.43 Å", "energy_meV_per_magnetic_atom": -64}, {"order": "spins opposed in all of the Fe–Fe pairs at 4.09 Å and none at 6.43 Å", "energy_meV_per_magnetic_atom": -57}, {"order": "spins opposed in none of the Fe–Fe pairs at 4.09 Å and half at 6.43 Å", "energy_meV_per_magnetic_atom": -21}, {"order": "parallel spins", "energy_meV_per_magnetic_atom": 0}]}, "structure": {"cell": {"a": 4.113, "b": 11.048, "c": 6.547}, "sites": [["Sc", "2a", 0, 0, 0], ["Zr", "4d", 0, 0.2047, 0.3715], ["Fe", "2a", 0, 0, 0.5894], ["Cu", "4e", 0.5, 0.1653, 0.0801], ["Al", "2b", 0.5, 0, 0.3437], ["Al", "4e", 0.5, 0.1223, 0.7023]], "relaxed_in": "r²SCAN", "starting_structure": "a calculated one from the Open Quantum Materials Database"}, "ground_state": {"method": "r²SCAN", "program": "dft", "energy_above_hull_meV_per_atom": 65}, "notes_on_the_results": {"notes": ["By their coarse meshes of k-points, the list's energies can be several meV off.", "Spins are opposed in all of the Fe–Fe pairs at 4.11 Å. The spins form alternating (120) layers, 3.3 Å apart.", "This is the lowest state found from 11 collinear starts. The list's distances and energies, per Fe, are from rougher runs with fewer k-points, on the structure relaxed from parallel spins. With the two compared states relaxed and with the full k-points, this state lies 80 meV per Fe below parallel spins. The list leaves out further states, from −11.8 up."]}}